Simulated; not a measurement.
{"formula": "La2Pd3PtSn2", "space_group": "P3m1", "property": "electric field gradients and quadrupole couplings", "method": {"name": "r²SCAN", "program": "our DFT code", "known_error": "These runs use's own PAW data, which differ from the ground state's."}, "notes": ["The gradients are for atoms at rest. Vzz is the tensor's principal value of largest size. A coupling is the size of eQVzz/h, for the isotope's tabulated quadrupole moment Q (Stone, IAEA, INDC(NDS)-0833, 2021). A site's number counts its element's sites in the structure's order.", "Spin–orbit coupling is left out, which can move the gradients at and beside Pt and Sn. In our tests it moved some heavy elements' by next to nothing, and Bi's in Bi₂Se₃ by over half.", "We haven't compared a gradient at Pt with measurement, so the known error doesn't cover it."], "values": {"sites": {"La1": {"Vzz_1e21_V_per_m2": -5.92, "asymmetry": 0.0, "isotope": "139La", "quadrupole_coupling_size_MHz": 29.5, "highest_NQR_line_MHz": 6.31}, "La2": {"Vzz_1e21_V_per_m2": -8.71, "asymmetry": 0.0, "isotope": "139La", "quadrupole_coupling_size_MHz": 43.4, "highest_NQR_line_MHz": 9.3}, "Pd1": {"Vzz_1e21_V_per_m2": 5.77, "asymmetry": 0.0, "isotope": "105Pd", "quadrupole_coupling_size_MHz": 92.1, "highest_NQR_line_MHz": 27.6}, "Pd2": {"Vzz_1e21_V_per_m2": 6.83, "asymmetry": 0.0, "isotope": "105Pd", "quadrupole_coupling_size_MHz": 109, "highest_NQR_line_MHz": 32.7}, "Pd3": {"Vzz_1e21_V_per_m2": 7.42, "asymmetry": 0.0, "isotope": "105Pd", "quadrupole_coupling_size_MHz": 118, "highest_NQR_line_MHz": 35.5}, "Pt": {"Vzz_1e21_V_per_m2": 18.0, "asymmetry": 0.0, "Vzz_axis": "along c (towards a neighbouring La)"}, "Sn1": {"Vzz_1e21_V_per_m2": 10.8, "asymmetry": 0.0}, "Sn2": {"Vzz_1e21_V_per_m2": 12.6, "asymmetry": 0.0}}}, "structure": {"cell": {"a": 4.635, "c": 9.545}, "sites": [["La", "1a", 0, 0, 0], ["La", "1b", "1/3", "2/3", 0.4961], ["Pd", "1a", 0, 0, 0.3268], ["Pd", "1a", 0, 0, 0.6749], ["Pd", "1b", "1/3", "2/3", 0.8169], ["Pt", "1b", "1/3", "2/3", 0.1735], ["Sn", "1c", "2/3", "1/3", 0.2464], ["Sn", "1c", "2/3", "1/3", 0.746]], "relaxed_in": "r²SCAN", "starting_structure": "a calculated one from the Open Quantum Materials Database"}, "ground_state": {"method": "r²SCAN", "program": "our DFT code", "energy_above_hull_meV_per_atom": 38, "magnetic_order": "none"}, "notes_on_the_results": {"notes": ["By Löwdin's projections in our DFT code, Pt's d orbitals hold 9.04 electrons, and dxy + dx²−y² − (dxz + dyz)/2 − dz² is −0.07, with z along the axis of Vzz. These counts move charge from anions to cations, so they compare only between sites with like neighbours, and to about 0.03 electron. A positive imbalance makes Vzz more positive, but uneven p orbitals, which aren't counted, often outweigh it.", "The gradient at Pd1, Pd2, Pd3 and Pt is what is left of large parts that cancel. In our repeats of gradients over 0.3 × 10²¹ V/m² that passed our other checks, our DFT code's and VASP's sizes differed by over a quarter at 3 of 36 sites of Pd.", "At La1, La2, Pd1, Pd2, Pd3, Sn1 and Sn2, a coarser mesh of k-points may change the gradient by up to a quarter, or by 0.04 × 10²¹ V/m² where it is small."]}, "run_times": {"this_property": ["Our DFT code, r²SCAN single point with electric field gradients (8 atoms, 2,700 k-points): 3.5 min on 4 vCPUs (Intel Xeon).", "Our DFT code, r²SCAN single point with electric field gradients on a coarser k-mesh as a check (8 atoms, 1,125 k-points): 1.9 min on 4 vCPUs (Intel Xeon).", "Our DFT code, r²SCAN single point (8 atoms, 576 k-points): 49 s on 4 vCPUs (AMD EPYC).", "Together these used 25 vCPU-minutes."]}}